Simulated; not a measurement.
{"formula": "HfZr3N4", "space_group": "Pm-3m", "property": "surface energy and work function", "of": {"face": "(2 1 0)", "terminations": ["half a plane of Zr2N2, with HfZrN2 at 1.02 Å beneath it as cut", "half a plane of Zr2N2, with HfZrN2 at 1.02 Å beneath it as cut"]}, "method": {"name": "r²SCAN on a slab", "program": "dft", "known_error": "In our r²SCAN tests, work functions were 0.2 eV too low on average and up to 0.7 (37 faces of 16 crystals), and five elements' mean surface energies within 21% of measurement; compounds' are untested."}, "notes": ["The surface stress is rough: in our test on one face of a metal, it went from 0.8 to 1.9 N/m with the mesh and the thickness.", "The cut leaves half of one plane on each side, and a face that ends in a whole plane can have very different values.", "The cut breaks 21.4 Hf–Zr (3.23 Å), 21.4 Zr–Zr (3.23 Å), 19.3 Zr–N (2.29 Å) and 6.4 Hf–N (2.29 Å) bonds per nm², for the two new faces together.", "The slab's two sides end in the same planes, but their atoms may lie differently, so its energy and stress are their means, and any pair of numbers has one for each.", "The slab is bare and stoichiometric. A learned potential (PET-OMat) chose its cut and starting positions, from which r²SCAN relaxed it, with its middle held. A reconstruction may have been missed, and no other thickness was tried.", "The values leave out spin–orbit coupling."], "caution": "The crystal's structure or ground state is in some doubt; see the notes after the results.", "values": {"mean_surface_energy_J_per_m2": 2.36, "work_function_eV": [2.67, 2.48], "mean_tensile_surface_stress_averaged_over_directions_N_per_m": 2.0, "outer_atoms_move_out_from_slab_middle_A": [{"Zr": -0.15, "N": -0.03}, {"Zr": -0.15, "N": -0.05}]}, "structure": {"cell": {"a": 4.571}, "sites": [["Hf", "1a", 0, 0, 0], ["Zr", "3c", 0, 0.5, 0.5], ["N", "1b", 0.5, 0.5, 0.5], ["N", "3d", 0.5, 0, 0]], "relaxed_in": "r²SCAN", "starting_structure": "a calculated one from the Alexandria database", "slab": {"atoms": 40, "thickness_A": 10.2, "surface_cell": {"a": 4.57, "b": 10.22, "gamma": 90.0}}}, "ground_state": {"method": "r²SCAN", "program": "dft", "energy_above_hull_meV_per_atom": 40, "magnetic_order": "none"}, "notes_on_the_results": {"notes": ["Another cut of this face gives 2.31 J/m², as the mean of its two sides.", "The remaining notes are on the crystal's structure and ground state.", "Another structure of this formula, one from Alexandria in space group R-3m, lies 7 meV per atom below the crystal."]}, "run_times": {"this_property": ["The learned potential PET-OMat, first guess at the structure, which DFT may not use (8 atoms): 8 s on 4 vCPUs (Intel Xeon).", "The learned potential PET-OMat, screening and relaxations of candidate slabs, 3 runs (at most 112 atoms): from 41 s (1 face) to 50 s (7 faces) on 16 vCPUs (AMD EPYC), summing to 2.3 min.", "r²SCAN relaxation in a fixed cell, 4 runs (cell with vacuum): from 28 s (24 atoms, 64 k-points, 5 steps) to 92 s (32 atoms, 48 k-points, 6 steps) on 16 vCPUs, summing to 4.0 min.", "r²SCAN single point, 4 runs (cell with vacuum): from 33 s (32 atoms, 108 k-points) to 88 s (40 atoms, 72 k-points) on 16 vCPUs, summing to 3.6 min.", "r²SCAN single point, 3 runs (8 atoms): from 34 s (2,160 k-points) to 95 s (2,268 k-points) on 4 vCPUs (Intel Xeon), summing to 3.1 min.", "Together these used 2.8 vCPU-hours.", "These runs were for 4 cuts of its faces together."]}}